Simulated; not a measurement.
{"material": "amorphous B₂Si₂O₇ on monolayer MoTe₂", "family": "amorphous insulators on monolayer channels", "design": {"channel": "MoTe2", "host": "Si", "guest": "B", "share": 0.5, "nitrogen": 0}, "what": "one periodic stack of amorphous B₂Si₂O₇ and monolayer MoTe₂, with two interfaces", "formula": "Mo12B30H8O109Si30Te24", "method": "A stack is periodic, with one perfect trigonal prismatic sheet of 12 formula units between the two faces of a film of the insulator. The film was melted and quenched alone by the learned potential PET-MAD, with every mass set to 25 u, and four hydrogens on each face, which extra anions balance (two H₂O in an oxide). Restraints kept it within 21 Å, the anions apart, and each hydrogen on an anion near its face. That potential, with D3's dispersion, laid the sheet on the film and set the stack's height. Then r²SCAN+rVV10 relaxed its atoms for up to about eight steps at Γ, and r²SCAN at one other k-point lined up the sheet and the film's middle by the potentials at their atoms. The insulator's edges are medians over 6 cells of the glass alone, which PET-MAD quenched and r²SCAN relaxed. They are from PBE0 with 1/ε∞ of exact exchange, in one snapshot of PET-MAD's zero-point and 300 K vibrations. The sheet is cut from the 2H crystal, as r²SCAN+rVV10 relaxes that. Its edges are the free sheet's in HSE06, each moved as spin–orbit coupling moves r²SCAN's. The code is our DFT code, but for the crystal, the spin–orbit shifts and the glass's ε∞, which are VASP's.", "check_against_measurements": {"summary": "This method failed its check, against 20 barriers for holes by photoemission on MoS₂ and WS₂ of one or more layers. A change of insulator was 1.31 eV off (root mean square), where 0.5 was allowed and predicting no change gives 1.28. The values were 1.0 eV off, and the worst, one each of TiO₂ and ZnO, 2.5 eV. Three changes of channel on silica were 0.95 eV off, against 0.57. Six conduction edges by internal photoemission were from 0.4 eV too low to 1.4 eV too high. These figures are from before hydrogen was tethered to the anions in the melt. The channel's gap, which the barrier for electrons subtracts, is unchecked, as are the density, the permittivity and the bonds.", "properties": {}}, "caveats": ["The barriers rest on the dipoles of the film's faces, which the potential and the assumed amount of hydrogen set, and the standard errors leave that out. The potential feels no long-range field, and nothing keeps a film unpolarised. So a stack's barriers are for the film's middle, between faces whose own can differ by 2 eV. An insulator that is grown on a sheet may meet it quite differently, and its screening of the sheet's gap isn't included.", "A stack has a gap if r²SCAN gives it over 0.3 eV at its one k-point. The others are averaged in, and the mean is unsound if they are the majority.", "By our own rule, a cell is partly crystallised if its cations' strongest Bragg peak is over half a perfect crystal's. Glassy ones have 0.15 to 0.4 of it, and some lie between.", "The hybrid's gaps of these glasses can miss those of real films by about 2 eV either way. Silica's is 9.9 eV against a measured 8.9 (Afanas'ev and Stesmans, 2000).", "The quick quench leaves defects in some films, such as molecules of water, or silicon with under four anions."], "against_photoemission": "This very pair wasn't compared. In the check's SiO₂ on multilayer MoTe₂, the insulator's conduction edge over the channel's valence edge is 0.28 eV below one group's measured value. This design may miss by another amount.", "this_stack": {"electron_barrier_ev": 2.335, "hole_barrier_ev": 6.719, "r2scan_gap_at_one_k_point_ev": 1.527}, "mean_of_all_stacks": {"electron_barrier_ev": 2.542, "hole_barrier_ev": 6.511, "percent_with_a_gap": 100.0}, "partly_crystallised": false, "strongest_bragg_peak_of_the_cations": 0.162, "closest_pair_across_without_hydrogen": {"atoms": "Te–O", "angstrom": 3.21}, "hydrogens_on_no_anion": 0, "oxygens_with_two_or_more_hydrogens": 0, "silicons_with_under_four_anions": 0, "quench_ps": 13.8, "structure_from_learned_potential": {"lattice_angstrom": [[12.271, 0.0, 0.0], [-6.135, 10.627, 0.0], [0.0, 0.0, 27.88]], "sites_fractional": [["Mo", 0.179, 0.6703, 0.0726], ["Te", 0.845, 0.3375, 0.0068], ["Te", 0.8455, 0.336, 0.136], ["Mo", 0.3455, 0.0035, 0.072], ["Te", 0.0125, 0.6714, 0.0087], ["Te", 0.0124, 0.6693, 0.1376], ["Mo", 0.1796, 0.1704, 0.0717], ["Te", 0.8472, 0.8346, 0.0102], ["Te", 0.846, 0.8382, 0.1383], ["Mo", 0.3451, 0.5033, 0.0722], ["Te", 0.0117, 0.1691, 0.0075], ["Te", 0.0133, 0.1724, 0.1352], ["Mo", 0.5122, 0.8374, 0.073], ["Te", 0.1792, 0.5043, 0.0073], ["Te", 0.1781, 0.5024, 0.1364], ["Mo", 0.5121, 0.3363, 0.0712], ["Te", 0.1778, 0.0019, 0.0079], ["Te", 0.1809, 0.006, 0.1374], ["Mo", 0.6789, 0.6702, 0.0739], ["Te", 0.3451, 0.337, 0.0069], ["Te", 0.347, 0.337, 0.1357], ["Mo", 0.8455, 0.0033, 0.0727], ["Te", 0.5131, 0.6705, 0.0092], ["Te", 0.5109, 0.67, 0.1375], ["Mo", 0.6787, 0.1702, 0.0715], ["Te", 0.3456, 0.8361, 0.0078], ["Te", 0.3453, 0.8375, 0.137], ["Mo", 0.8458, 0.5037, 0.0724], ["Te", 0.5115, 0.169, 0.0067], ["Te", 0.5125, 0.17, 0.1358], ["Mo", 0.0136, 0.8373, 0.0741], ["Te", 0.6797, 0.5054, 0.0079], ["Te", 0.6778, 0.5013, 0.1368], ["Mo", 0.0122, 0.3376, 0.0712], ["Te", 0.679, 0.0026, 0.0079], ["Te", 0.6791, 0.0048, 0.1369], ["O", 0.1031, 0.924, 0.3505], ["O", 0.3488, 0.1728, 0.3948], ["Si", 0.5526, 0.7772, 0.5751], ["B", 0.2926, 0.9907, 0.7023], ["Si", 0.317, 0.2763, 0.3756], ["O", 0.4229, 0.4297, 0.3794], ["O", 0.9541, 0.84, 0.4133], ["O", 0.4739, 0.3474, 0.5339], ["O", 0.848, 0.828, 0.6304], ["O", 0.2407, 0.4866, 0.6284], ["O", 0.8145, 0.9222, 0.9109], ["O", 0.1372, 0.384, 0.8899], ["O", 0.9046, 0.4761, 0.695], ["O", 0.9813, 0.0938, 0.243], ["O", 0.6128, 0.7866, 0.5227], ["O", 0.197, 0.9854, 0.5372], ["O", 0.184, 0.2488, 0.3974], ["O", 0.6241, 0.3081, 0.3152], ["O", 0.0624, 0.2751, 0.8026], ["Si", 0.5436, 0.0762, 0.6834], ["O", 0.5976, 0.5676, 0.519], ["O", 0.7839, 0.2321, 0.3464], ["O", 0.2458, 0.891, 0.6714], ["O", 0.134, 0.1316, 0.7853], ["O", 0.0039, 0.1915, 0.6426], ["B", 0.8964, 0.6118, 0.504], ["B", 0.1197, 0.664, 0.872], ["O", 0.6195, 0.0332, 0.4625], ["O", 0.0759, 0.3813, 0.4214], ["B", 0.563, 0.6028, 0.6959], ["B", 0.4602, 0.9392, 0.596], ["Si", 0.2374, 0.8872, 0.5566], ["B", 0.3816, 0.3149, 0.5674], ["Si", 0.1118, 0.0016, 0.7602], ["B", 0.6284, 0.3208, 0.695], ["Si", 0.6027, 0.8942, 0.2899], ["Si", 0.0486, 0.9152, 0.2973], ["O", 0.733, 0.3939, 0.3968], ["B", 0.5304, 0.727, 0.8887], ["B", 0.3914, 0.1836, 0.8513], ["Si", 0.3014, 0.6804, 0.3587], ["O", 0.5745, 0.5613, 0.7401], ["O", 0.5782, 0.4205, 0.46], ["O", 0.1737, 0.9498, 0.4301], ["O", 0.5541, 0.7461, 0.2973], ["Si", 0.1382, 0.5315, 0.4178], ["O", 0.3557, 0.7363, 0.8195], ["O", 0.2837, 0.193, 0.5676], ["O", 0.8702, 0.6473, 0.6433], ["O", 0.7434, 0.1104, 0.8027], ["O", 0.5233, 0.9899, 0.6373], ["O", 0.6063, 0.3066, 0.7438], ["O", 0.603, 0.2216, 0.6666], ["B", 0.7242, 0.7839, 0.64], ["O", 0.4985, 0.9073, 0.2585], ["Si", 0.6809, 0.2723, 0.3615], ["O", 0.4828, 0.6242, 0.4533], ["Si", 0.6082, 0.6825, 0.4864], ["O", 0.6694, 0.4925, 0.808], ["O", 0.1665, 0.5605, 0.5509], ["B", 0.401, 0.8554, 0.8014], ["O", 0.4539, 0.631, 0.5855], ["B", 0.1063, 0.1306, 0.25], ["O", 0.6483, 0.2554, 0.4742], ["O", 0.2103, 0.6318, 0.8831], ["B", 0.4597, 0.9938, 0.2622], ["B", 0.0109, 0.2067, 0.5939], ["O", 0.0529, 0.8069, 0.2659], ["O", 0.7994, 0.0858, 0.4133], ["O", 0.9621, 0.9239, 0.7446], ["B", 0.2028, 0.8646, 0.8152], ["O", 0.482, 0.2636, 0.8246], ["O", 0.3726, 0.8235, 0.3576], ["Si", 0.706, 0.6029, 0.7681], ["O", 0.9059, 0.7266, 0.4985], ["O", 0.888, 0.9682, 0.8247], ["O", 0.325, 0.9082, 0.7997], ["O", 0.4934, 0.2609, 0.2465], ["O", 0.2976, 0.595, 0.4178], ["O", 0.6608, 0.8309, 0.6157], ["O", 0.7147, 0.3077, 0.8259], ["O", 0.8997, 0.2859, 0.8608], ["O", 0.1421, 0.766, 0.8462], ["O", 0.9798, 0.6034, 0.5341], ["O", 0.5206, 0.9145, 0.7849], ["B", 0.6959, 0.8394, 0.8999], ["O", 0.1429, 0.803, 0.5994], ["Si", 0.8836, 0.8205, 0.4645], ["O", 0.8126, 0.077, 0.4971], ["Si", 0.8743, 0.0038, 0.2816], ["O", 0.3391, 0.3026, 0.3165], ["O", 0.0046, 0.5848, 0.8907], ["O", 0.7375, 0.9266, 0.7528], ["O", 0.3787, 0.973, 0.5772], ["O", 0.2201, 0.7839, 0.5168], ["O", 0.1941, 0.2451, 0.2333], ["O", 0.6716, 0.6979, 0.6764], ["O", 0.0641, 0.2072, 0.722], ["O", 0.0008, 0.1478, 0.8862], ["B", 0.4601, 0.6293, 0.3073], ["Si", 0.6222, 0.3451, 0.7995], ["O", 0.5738, 0.1511, 0.3902], ["O", 0.2853, 0.4264, 0.4638], ["B", 0.3606, 0.5456, 0.4454], ["O", 0.4127, 0.0541, 0.4594], ["O", 0.1005, 0.5873, 0.4619], ["O", 0.0381, 0.8519, 0.659], ["O", 0.3394, 0.9603, 0.2491], ["Si", 0.9423, 0.9998, 0.8782], ["O", 0.1454, 0.5948, 0.3662], ["O", 0.7596, 0.7412, 0.7911], ["O", 0.7342, 0.9444, 0.2592], ["O", 0.8871, 0.0913, 0.3274], ["O", 0.142, 0.0541, 0.2729], ["O", 0.645, 0.9776, 0.3385], ["O", 0.4075, 0.6458, 0.884], ["B", 0.0762, 0.9041, 0.3981], ["Si", 0.1228, 0.4629, 0.5952], ["B", 0.3244, 0.6745, 0.8616], ["O", 0.8128, 0.5056, 0.4802], ["O", 0.0246, 0.4793, 0.629], ["Si", 0.3837, 0.5158, 0.6222], ["O", 0.3838, 0.3935, 0.602], ["O", 0.0622, 0.2042, 0.4797], ["O", 0.2763, 0.1555, 0.4835], ["O", 0.6312, 0.7073, 0.8979], ["B", 0.019, 0.2496, 0.6859], ["Si", 0.754, 0.207, 0.8444], ["B", 0.0866, 0.207, 0.7699], ["Si", 0.118, 0.635, 0.5174], ["Si", 0.8231, 0.545, 0.6858], ["B", 0.7431, 0.0645, 0.4574], ["B", 0.9717, 0.4297, 0.6723], ["Si", 0.1493, 0.3108, 0.4424], ["O", 0.6803, 0.4359, 0.6734], ["O", 0.3444, 0.5999, 0.3247], ["O", 0.4172, 0.0452, 0.713], ["O", 0.7332, 0.7533, 0.4536], ["O", 0.0577, 0.3224, 0.5727], ["Si", 0.9467, 0.0856, 0.5076], ["O", 0.0382, 0.9542, 0.8952], ["O", 0.5461, 0.1129, 0.2767], ["O", 0.8192, 0.6095, 0.736], ["B", 0.4196, 0.4283, 0.3295], ["O", 0.4484, 0.5483, 0.6746], ["O", 0.2185, 0.0357, 0.7199], ["B", 0.1399, 0.8468, 0.6438], ["O", 0.478, 0.8531, 0.5723], ["Si", 0.6949, 0.3953, 0.4526], ["B", 0.548, 0.4452, 0.5048], ["B", 0.2535, 0.1121, 0.5297], ["O", 0.3047, 0.1086, 0.8769], ["O", 0.4788, 0.5279, 0.2996], ["O", 0.9072, 0.8951, 0.2966], ["O", 0.6602, 0.13, 0.8885], ["Si", 0.8364, 0.8886, 0.776], ["Si", 0.026, 0.2747, 0.8588], ["Si", 0.6618, 0.002, 0.7641], ["Si", 0.3017, 0.0788, 0.4413], ["B", 0.5536, 0.2273, 0.2795], ["O", 0.646, 0.0642, 0.7159], ["Si", 0.7761, 0.0974, 0.3568], ["O", 0.9377, 0.9552, 0.4909], ["O", 0.5953, 0.8607, 0.8891], ["O", 0.9716, 0.1039, 0.5649], ["O", 0.9853, 0.3386, 0.6954], ["Si", 0.5611, 0.1203, 0.4473], ["O", 0.1346, 0.9167, 0.7994], ["B", 0.9174, 0.775, 0.644], ["H", 0.3227, 0.0291, 0.2514], ["H", 0.5028, 0.3418, 0.254], ["H", 0.2737, 0.2695, 0.2486], ["H", 0.1349, 0.8142, 0.264], ["H", 0.6359, 0.0422, 0.8915], ["H", 0.149, 0.4681, 0.8904], ["H", 0.1272, 0.0068, 0.8874], ["H", 0.9433, 0.6087, 0.8823]]}, "structure_after_r2scan": {"lattice_angstrom": [[12.271, 0.0, 0.0], [-6.135, 10.627, 0.0], [0.0, 0.0, 27.88]], "sites_fractional": [["Mo", 0.2052, 0.6706, 0.0749], ["Te", 0.8683, 0.3384, 0.009], ["Te", 0.8692, 0.3374, 0.1399], ["Mo", 0.3662, 0.0009, 0.0752], ["Te", 0.0361, 0.6722, 0.012], ["Te", 0.036, 0.6704, 0.1387], ["Mo", 0.2058, 0.171, 0.0745], ["Te", 0.8686, 0.835, 0.0108], ["Te", 0.8696, 0.8385, 0.1411], ["Mo", 0.3645, 0.4998, 0.0756], ["Te", 0.0348, 0.1697, 0.0112], ["Te", 0.0347, 0.1713, 0.1362], ["Mo", 0.5343, 0.8396, 0.0761], ["Te", 0.2027, 0.5044, 0.0096], ["Te", 0.2003, 0.5029, 0.1401], ["Mo", 0.536, 0.34, 0.0748], ["Te", 0.2023, 0.003, 0.01], ["Te", 0.2031, 0.0057, 0.1402], ["Mo", 0.7055, 0.6705, 0.0764], ["Te", 0.3694, 0.3379, 0.0097], ["Te", 0.3696, 0.3367, 0.1397], ["Mo", 0.8653, 0.9996, 0.0748], ["Te", 0.535, 0.6693, 0.0139], ["Te", 0.5342, 0.6698, 0.1397], ["Mo", 0.7056, 0.172, 0.0746], ["Te", 0.3697, 0.8378, 0.0102], ["Te", 0.3673, 0.8364, 0.1404], ["Mo", 0.8663, 0.5013, 0.075], ["Te", 0.5349, 0.1704, 0.0112], ["Te", 0.5365, 0.17, 0.138], ["Mo", 0.0359, 0.8407, 0.0758], ["Te", 0.7027, 0.5054, 0.0103], ["Te", 0.7023, 0.5025, 0.1406], ["Mo", 0.0346, 0.3409, 0.074], ["Te", 0.7004, 0.0029, 0.0113], ["Te", 0.7029, 0.0056, 0.1401], ["O", 0.0937, 0.9161, 0.3515], ["O", 0.3322, 0.1617, 0.3978], ["Si", 0.5458, 0.7761, 0.5705], ["B", 0.2922, 0.991, 0.7019], ["Si", 0.2979, 0.261, 0.3758], ["O", 0.3984, 0.4158, 0.3806], ["O", 0.9388, 0.8233, 0.4125], ["O", 0.4589, 0.3351, 0.5309], ["O", 0.851, 0.8315, 0.6253], ["O", 0.2343, 0.4827, 0.6267], ["O", 0.8389, 0.9868, 0.9114], ["O", 0.156, 0.4355, 0.8657], ["O", 0.8992, 0.4769, 0.6897], ["O", 0.9711, 0.0911, 0.2491], ["O", 0.5907, 0.7748, 0.5163], ["O", 0.1825, 0.9759, 0.5422], ["O", 0.1619, 0.2318, 0.3954], ["O", 0.617, 0.2965, 0.3183], ["O", 0.0682, 0.2935, 0.7906], ["Si", 0.5469, 0.0811, 0.6811], ["O", 0.5801, 0.5572, 0.5186], ["O", 0.7713, 0.2138, 0.3506], ["O", 0.241, 0.8821, 0.6753], ["O", 0.1425, 0.1488, 0.7795], ["O", 0.9847, 0.1889, 0.6378], ["B", 0.8844, 0.5983, 0.5052], ["B", 0.1296, 0.6884, 0.8766], ["O", 0.5985, 0.0183, 0.4665], ["O", 0.0561, 0.369, 0.4207], ["B", 0.5638, 0.608, 0.691], ["B", 0.4599, 0.9434, 0.5938], ["Si", 0.2311, 0.881, 0.5578], ["B", 0.3707, 0.3093, 0.5658], ["Si", 0.1164, 0.0138, 0.7583], ["B", 0.6275, 0.3264, 0.6923], ["Si", 0.591, 0.8808, 0.2929], ["Si", 0.0418, 0.9074, 0.2973], ["O", 0.7279, 0.3784, 0.4005], ["B", 0.5527, 0.783, 0.898], ["B", 0.4048, 0.1882, 0.8492], ["Si", 0.2847, 0.6701, 0.3578], ["O", 0.5828, 0.5789, 0.7362], ["O", 0.5744, 0.4163, 0.4597], ["O", 0.1557, 0.9358, 0.432], ["O", 0.5426, 0.7328, 0.3011], ["Si", 0.122, 0.5198, 0.4169], ["O", 0.3617, 0.7552, 0.8282], ["O", 0.2714, 0.1882, 0.5685], ["O", 0.8684, 0.648, 0.6371], ["O", 0.7371, 0.1151, 0.8017], ["O", 0.5271, 0.9977, 0.634], ["O", 0.6004, 0.314, 0.7404], ["O", 0.6103, 0.2276, 0.6651], ["B", 0.7255, 0.7862, 0.6322], ["O", 0.4856, 0.8937, 0.2628], ["Si", 0.6704, 0.2573, 0.3644], ["O", 0.4637, 0.601, 0.4506], ["Si", 0.5892, 0.6672, 0.483], ["O", 0.6752, 0.5044, 0.8032], ["O", 0.1619, 0.5558, 0.5485], ["B", 0.4005, 0.863, 0.8027], ["O", 0.4464, 0.6334, 0.5852], ["B", 0.0964, 0.1264, 0.2532], ["O", 0.6293, 0.2408, 0.4778], ["O", 0.2287, 0.6812, 0.8968], ["B", 0.4484, 0.9816, 0.2656], ["B", 0.0041, 0.2005, 0.5898], ["O", 0.0496, 0.8003, 0.2669], ["O", 0.7782, 0.0654, 0.4179], ["O", 0.9663, 0.9378, 0.7433], ["B", 0.205, 0.8785, 0.8156], ["O", 0.4954, 0.2761, 0.8245], ["O", 0.3572, 0.8127, 0.3617], ["Si", 0.7134, 0.6164, 0.7644], ["O", 0.8842, 0.7075, 0.4972], ["O", 0.8973, 0.9805, 0.8255], ["O", 0.3229, 0.9134, 0.7965], ["O", 0.489, 0.2501, 0.2485], ["O", 0.2797, 0.5774, 0.417], ["O", 0.6658, 0.8339, 0.6059], ["O", 0.7323, 0.3275, 0.8167], ["O", 0.9075, 0.2944, 0.8541], ["O", 0.1441, 0.785, 0.8481], ["O", 0.9758, 0.6024, 0.5346], ["O", 0.5164, 0.9153, 0.782], ["B", 0.7194, 0.9, 0.9041], ["O", 0.1461, 0.7938, 0.6019], ["Si", 0.8649, 0.8025, 0.4627], ["O", 0.7903, 0.0568, 0.5012], ["Si", 0.864, 0.992, 0.2852], ["O", 0.3272, 0.2868, 0.3176], ["O", 0.0135, 0.592, 0.8875], ["O", 0.7401, 0.9342, 0.7542], ["O", 0.3737, 0.9726, 0.5763], ["O", 0.2133, 0.7803, 0.5166], ["O", 0.1833, 0.2406, 0.2363], ["O", 0.6674, 0.6978, 0.6672], ["O", 0.0694, 0.2118, 0.7135], ["O", 0.0393, 0.1861, 0.8758], ["B", 0.4439, 0.6172, 0.3079], ["Si", 0.629, 0.3571, 0.7958], ["O", 0.559, 0.1391, 0.3934], ["O", 0.263, 0.4063, 0.4625], ["B", 0.3404, 0.5245, 0.4432], ["O", 0.3941, 0.0419, 0.4622], ["O", 0.0897, 0.5805, 0.4612], ["O", 0.0367, 0.8489, 0.6573], ["O", 0.3288, 0.9495, 0.2525], ["Si", 0.963, 0.035, 0.8772], ["O", 0.1293, 0.584, 0.3658], ["O", 0.7701, 0.7523, 0.789], ["O", 0.7236, 0.9336, 0.2635], ["O", 0.8731, 0.0703, 0.3339], ["O", 0.1327, 0.0479, 0.2746], ["O", 0.6291, 0.96, 0.3427], ["O", 0.4296, 0.7007, 0.8985], ["B", 0.0618, 0.8912, 0.3981], ["Si", 0.1177, 0.4554, 0.5919], ["B", 0.3386, 0.7139, 0.8744], ["O", 0.8022, 0.4846, 0.4858], ["O", 0.0135, 0.4658, 0.624], ["Si", 0.3785, 0.5147, 0.6205], ["O", 0.3801, 0.3948, 0.5985], ["O", 0.0359, 0.1848, 0.4757], ["O", 0.2535, 0.1393, 0.4855], ["O", 0.6569, 0.7682, 0.9066], ["B", 0.0109, 0.2488, 0.6813], ["Si", 0.7608, 0.2232, 0.8404], ["B", 0.0938, 0.2206, 0.7619], ["Si", 0.1117, 0.631, 0.5162], ["Si", 0.8202, 0.5485, 0.6806], ["B", 0.7207, 0.0456, 0.4615], ["B", 0.9622, 0.4243, 0.6684], ["Si", 0.1266, 0.294, 0.44], ["O", 0.6761, 0.4407, 0.6697], ["O", 0.3268, 0.5913, 0.323], ["O", 0.419, 0.0511, 0.7088], ["O", 0.7151, 0.7353, 0.4507], ["O", 0.0619, 0.3168, 0.5679], ["Si", 0.9274, 0.0677, 0.5063], ["O", 0.049, 0.9806, 0.8967], ["O", 0.5355, 0.0999, 0.2811], ["O", 0.8217, 0.62, 0.7296], ["B", 0.4008, 0.4138, 0.3303], ["O", 0.4455, 0.5459, 0.6724], ["O", 0.2202, 0.0401, 0.7173], ["B", 0.1391, 0.8399, 0.6458], ["O", 0.4759, 0.8565, 0.5698], ["Si", 0.6851, 0.3812, 0.4553], ["B", 0.5367, 0.4362, 0.5037], ["B", 0.2368, 0.1015, 0.5324], ["O", 0.3157, 0.1054, 0.8714], ["O", 0.4586, 0.5134, 0.3009], ["O", 0.899, 0.8836, 0.2976], ["O", 0.6657, 0.1644, 0.8852], ["Si", 0.8436, 0.9017, 0.777], ["Si", 0.0423, 0.3026, 0.8474], ["Si", 0.6592, 0.0051, 0.7638], ["Si", 0.2828, 0.0653, 0.4433], ["B", 0.5461, 0.2158, 0.2822], ["O", 0.6454, 0.0642, 0.7139], ["Si", 0.7606, 0.0777, 0.3609], ["O", 0.9164, 0.9362, 0.4898], ["O", 0.6154, 0.9155, 0.8918], ["O", 0.9651, 0.0951, 0.5624], ["O", 0.9748, 0.3349, 0.6931], ["Si", 0.5425, 0.1067, 0.4501], ["O", 0.1392, 0.9336, 0.7991], ["B", 0.9179, 0.7761, 0.6396], ["H", 0.3149, 0.0204, 0.2514], ["H", 0.5089, 0.3363, 0.2516], ["H", 0.2662, 0.2599, 0.2465], ["H", 0.1329, 0.8141, 0.2602], ["H", 0.6405, 0.0786, 0.8942], ["H", 0.1481, 0.4694, 0.8959], ["H", 0.1384, 0.0237, 0.889], ["H", 0.9466, 0.6026, 0.8747]]}, "definitions": "The barrier for holes is the channel's valence edge less the insulator's, and that for electrons is the insulator's conduction edge less the channel's. By our own rule, the glass's valence edge passes over one filled level for every 20 anions, which in oxides usually puts it 0.2 to 0.7 eV under the highest, and with nitrogen can put it further. Its conduction edge passes over up to as many empty levels that are spread over fewer than ten atoms.", "run_times": ["r²SCAN and HSE06 on the channel in our DFT code, 2 runs (3 to 12 atoms): 17 to 235 s each on 16 vCPUs (AMD EPYC, Intel Xeon).", "melt, quench and vibrations of the glass with PET-MAD, 6 runs (121 atoms): 1,122 to 1,188 s each on 4 vCPUs (Intel Xeon).", "r²SCAN relaxation of the glass in our DFT code, 6 runs (121 atoms): 136 to 361 s each on 16 vCPUs (AMD EPYC, Intel Xeon).", "levels of the glass in our DFT code, once with HSE06 and twice with dielectric-dependent PBE0, 6 runs (121 atoms): 180 to 384 s each on 16 vCPUs (AMD EPYC, Intel Xeon).", "melt and quench of the film with PET-MAD, 16 runs (177 atoms): 1,316 to 3,251 s each on 4 vCPUs (AMD EPYC, Intel Xeon).", "relaxation of the sheet on the film with PET-MAD and D3, 16 runs (213 atoms): 492 to 1,033 s each on 4 vCPUs (AMD EPYC, Intel Xeon).", "r²SCAN+rVV10 relaxation of the stack in our DFT code, 16 runs (213 atoms): 92 to 293 s each on 16 vCPUs (AMD EPYC, Intel Xeon)."]}